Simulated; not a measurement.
{"fragment": "cyclo[CH2CH2CH2CH2CH]", "formula": "C5H9", "face": "NiAl(100)", "about": "Part of a network of reactions for the thermal atomic layer deposition of NiAl on itself. The slab was cut from the crystal at rev-vdW-DF2's lattice (a = 2.881 Å), and is 8.6 Å thick, with its lowest 57% of atoms held and Al outermost. In rev-vdW-DF2 its surface energy is 26% above that of the lowest face that was tried, (110), at chemical potentials midway between those of the film's equilibria with its two neighbouring solids. In rev-vdW-DF2's tests of this slab with Cl, CO and an adatom, a finer k-mesh than the energies' moved an energy of adsorption by up to 0.02 eV (1.4%), a wider cell (where the site was the same) by 0.007 eV (0.4%), and more held layers by 0.03 eV (1.9%), where the percentages are of those energies' mean size.", "method": "Plane-wave PAW DFT. rev-vdW-DF2 made the structures and vibrations, from starts that learned potentials proposed, and r²SCAN+rVV10, optB88-vdW and RPBE are single points on those structures. optB88-vdW is close kin to rev-vdW-DF2, so their agreement shows little, and RPBE has no dispersion, so it binds large fragments too weakly. A star marks what is adsorbed. Each fragment is alone in its cell on a clean face, where a film that grows is crowded and rough. Energies are electronic, with no zero-point energy unless they say so. The slab is Al48Ni36, with its lowest 48 atoms held, in a cell of 1.00 nm² by 27.5 Å, with a dipole correction. Its k-mesh is 2×2 shifted for structures and 3×3 shifted for energies, which are extrapolated from a Gaussian smearing of 0.2 eV. Each energy had a search for lower electronic states. rev-vdW-DF2's also tested for a magnet, and the other methods have spin only where it found one. Free molecules and solids were relaxed in rev-vdW-DF2 too, in cells and meshes of their own, and each method has one cutoff for them and the slab. Atoms count as bonded within 1.22 times the sum of their covalent radii plus 0.1 Å, and hollows of different stacking aren't told apart. Wavenumbers are with the slab held still, so by the reduced mass the stretch of a bond to one of its atoms is too low, by up to about half where that atom is much the lighter.", "search": "The learned potential PET-MAD relaxed 112 starts, which were made by docking it at random sites. It then tried 96 changes to the lowest. Another learned potential relaxed 144 more starts. DFT relaxed 5 of the proposed structures.", "known_errors": ["Against 9 binding energies of H, O and small molecules on Ru, Rh and Ir, derived from measurements, the mean absolute error was 0.33 eV (29% of the mean size) in rev-vdW-DF2, 0.49 (43%) in r²SCAN+rVV10, 0.33 (29%) in optB88-vdW and 0.29 (25%) in RPBE. In rev-vdW-DF2, all of them were too strong. RPBE's error is mostly that of NH₃ and two alkanes, which it binds too weakly or not at all. In rev-vdW-DF2, 7 differences between them of over 0.2 eV (0.61 on average) were 25% off, and 100% had the right sign. So rev-vdW-DF2 missed our pass mark (0.2 eV and 25%, with differences under 50% off and 85% right in sign). Trends between faces are barely tested. No measured case had a halogen, a precursor or a large ligand, or was on Mo or a compound.", "A random 75 early fragments were searched again, about three times as hard and from another seed. In rev-vdW-DF2 that found a state over 0.1 eV lower (3% of a mean formation energy) in 6 of them, by at most 0.8 eV. The larger ones among them had had about 50 to 65 starts on PET-MAD, where later ones have 112."], "first_starts_that_became_something_else_on_PET-MAD": {"cyclo[CH2CH2CH2CHCH]* + H*": 3}, "formation_energy_eV": {"reaction": "5 CH4(g) → cyclo[CH2CH2CH2CH2CH]* + 5.5 H2(g)", "rev-vdW-DF2": 2.96, "r²SCAN+rVV10": 3.4, "optB88-vdW": 2.89, "RPBE": 4.36, "range": "1.47 eV, 43% of their mean size (0.51 eV without RPBE)", "signs": "agree"}, "in_rev-vdW-DF2": {"bonded": "C to 1 Al", "bonds_to_the_slab_Å": {"C1–Al(s)": [2.03]}, "own_bonds_Å": {"C1–C3": 1.54, "C3–C6": 1.53, "C6–C9": 1.53, "C1–C12": 1.55, "C9–C12": 1.54}, "bader_charge_e": -0.8, "bader_charges_e": {"C1": -0.61, "C3": 0.03, "C6": 0.04, "C9": 0.04, "C12": 0.03}, "work_function_eV": {"clean": 4.22, "with_it": 3.86}, "largest_move_of_a_slab_atom_Å": 0.22, "poses_and_their_eV_above_it_on_the_structures_mesh": [["C to 1 Al", 0.0], ["C to 1 Al", 0.02]], "structure_Å": "C1 0.00 0.00 2.23; H2 0.08 -1.04 2.61; C3 1.14 0.81 2.86; H4 1.39 1.72 2.24; H5 2.08 0.25 2.95; C6 0.59 1.32 4.20; H7 0.59 0.49 4.93; H8 1.16 2.16 4.63; C9 -0.85 1.70 3.84; H10 -0.85 2.70 3.36; H11 -1.53 1.76 4.70; C12 -1.29 0.63 2.81; H13 -1.94 1.13 2.03; H14 -1.96 -0.13 3.25; Al(s) 0.06 -0.18 0.21"}, "run_times": ["a search for a fragment's poses with the learned potential PET-MAD (98 atoms): 618 s on 16 vCPUs (AMD EPYC).", "relaxations with a learned potential, and not DFT (98 atoms): 26 s on one shared H100.", "rev-vdW-DF2 relaxation of a slab, 6 runs (84 to 98 atoms): 53 to 391 s each on 16 vCPUs (AMD EPYC, Intel Xeon).", "rev-vdW-DF2 single point on a slab, with a search for lower electronic states, 3 runs (84 to 98 atoms): 37 to 639 s each on 16 vCPUs (AMD EPYC, Intel Xeon).", "r²SCAN+rVV10 single point on a slab, with a search for lower electronic states, 2 runs (84 to 98 atoms): 130 to 186 s each on 16 vCPUs (AMD EPYC, Intel Xeon).", "optB88-vdW single point on a slab, with a search for lower electronic states, 2 runs (84 to 98 atoms): 73 to 168 s each on 16 vCPUs (Intel Xeon).", "RPBE single point on a slab, with a search for lower electronic states, 2 runs (84 to 98 atoms): 44 to 62 s each on 16 vCPUs (AMD EPYC, Intel Xeon).", "rev-vdW-DF2 force constants of an adsorbate by finite differences in the DFT code, 3 runs (98 atoms): 424 to 781 s each on 16 vCPUs (AMD EPYC, Intel Xeon)."]}